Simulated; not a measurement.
{"series": "Knocking In, kicked with any ligands of its own, off bare amorphous InGaZnO₄, along the normal, after a modification (7 in the cell, or 6.0 per nm²)", "what_changes": "the modifier, and with it the site", "about": "These values are gathered from the members' own records, and the series may have further members that aren't given here. A pair of members is compared in the methods that have both. The methods disagree on it if two put it in opposite orders, each by more than any stated margin, and it's otherwise too close to tell if one is within that margin. Signs are counted likewise. A percentage is null where the mean size is within the margin. Agreement between methods doesn't show that they're right.", "quantities": [{"quantity": "the least kick that takes it off, in eV", "methods_and_checks": ["Molecular dynamics in r²SCAN in VASP, on few k-points, with each threshold found to within 3%. Where surfaces are compared, each has one site, chosen for its few bonds to the host, and beside a foreign atom if any is. It needn't be the easiest site. A group's atoms all get the same velocity, and the threshold for a recoil of just one of them could be quite different. A sample was searched again in other functionals. Three thresholds in r²SCAN were checked against electron-beam damage. A threshold's largest part is the energy to free an atom, which was checked by 24 elements' cohesive energies, without zero-point or spin–orbit terms. In r²SCAN those are a mean of 0.36 eV (6%) off, and the differences between elements 0.51 eV (25%), of which 94% have the right sign. The three thresholds meet the marks that were set beforehand, and those differences miss theirs, of 20%. Neither check has a surface of this sort, so it's unchecked."], "members": [{"member": "added HCl: In from atom 71, with 5 bonds to Cl and O", "note": "InCl(OH) leaves. After a weaker kick it comes back while moving fast sideways, and might then bounce off.", "r²SCAN": 10.1}, {"member": "added HF: In from atom 71, with 6 bonds to F and O", "note": "InF₂(OH) leaves. Its own record lists doubts.", "r²SCAN": 9.11}]}, {"quantity": "the frozen removal energy, in eV", "methods_and_checks": ["In VASP, on few k-points. The energy to take the kicked atoms far away with every atom frozen, theirs and the slab's, as single points on the r²SCAN structure. The slab and the free atoms are each neutral, and each the lowest that a few starting spins led to. The other methods start from r²SCAN's electronic states, and only rVV10 has long-range dispersion. Nothing relaxes, so it's more than a desorption energy. It can't be measured."], "members": [{"member": "added HCl: In from atom 71, with 5 bonds to Cl and O", "r²SCAN": 12.13, "r²SCAN+rVV10": 12.42, "PBEsol": 11.85, "RPBE": 10.02, "HSE06": 12.4}, {"member": "added HF: In from atom 71, with 6 bonds to F and O", "note": "Its own record lists doubts.", "r²SCAN": 13.77, "r²SCAN+rVV10": 14.04, "PBEsol": 13.17, "RPBE": 11.27, "HSE06": 14.31}], "agreement": {"margin": 0.1, "all methods": {"on_each_member's_sign": {"agree": 2, "disagree": 0}, "on_each_pair's_order": {"agree": 1, "disagree": 0}}, "r²SCAN+rVV10 against r²SCAN": {"on_each_member's_sign": {"agree": 2, "disagree": 0}, "on_each_pair's_order": {"agree": 1, "disagree": 0}, "mean_difference": 0.28, "mean_absolute_difference_as_percent_of_the_mean_size": 2.2, "mean_absolute_difference_in_changes_between_members_as_percent_of_their_mean_size": 1.2}, "PBEsol against r²SCAN": {"on_each_member's_sign": {"agree": 2, "disagree": 0}, "on_each_pair's_order": {"agree": 1, "disagree": 0}, "mean_difference": -0.44, "mean_absolute_difference_as_percent_of_the_mean_size": 3.4, "mean_absolute_difference_in_changes_between_members_as_percent_of_their_mean_size": 19.5}, "RPBE against r²SCAN": {"on_each_member's_sign": {"agree": 2, "disagree": 0}, "on_each_pair's_order": {"agree": 1, "disagree": 0}, "mean_difference": -2.31, "mean_absolute_difference_as_percent_of_the_mean_size": 17.8, "mean_absolute_difference_in_changes_between_members_as_percent_of_their_mean_size": 23.8}, "HSE06 against r²SCAN": {"on_each_member's_sign": {"agree": 2, "disagree": 0}, "on_each_pair's_order": {"agree": 1, "disagree": 0}, "mean_difference": 0.405, "mean_absolute_difference_as_percent_of_the_mean_size": 3.1, "mean_absolute_difference_in_changes_between_members_as_percent_of_their_mean_size": 16.5}}}]}